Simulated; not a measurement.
{"formula": "PuS", "space_group": "R-3m", "property": "relaxed structure and formation energy", "method": {"name": "r²SCAN", "program": "dft", "known_error": "On compounds of Pa to Cm in our tests, with or without rVV10, it missed over 50 measured formation enthalpies by 0.07 to 0.08 eV per atom and 147 volumes by 2.2% on average."}, "notes": ["A learned potential took the relaxation's first steps, and DFT finished it. No distortion of lower symmetry was looked for, except any that an order of spins or orbitals brings, so the crystal may be unstable against one.", "The hull is built from a list of measured and predicted phases of these elements, in the same method. Most of those were relaxed by a learned potential and then loosely by DFT, which in a few left the potential's cell as it was.", "In our tests the cohesive energies of Th to Cm missed by up to 1 eV per atom.", "The density takes Pu's mass number as 244.", "A partly filled 5f shell has several states in r²SCAN, and a calculation can end in one that is up to 0.1 eV per atom above the lowest, with another gap and another ranking of the magnetic orders. In our tests, r²SCAN's volumes for metals with moments on plutonium ran from 6% too small to 10% too large. An order of the 5f electrons can distort a crystal far more here than it really does: in our tests it strained a cubic one by 3.5%.", "The moments on plutonium are the spins alone, without the orbital moment, which opposes the spin and is usually as large or larger. The real moments on plutonium, and their order, may be quite different, and in many such metals they vanish. With five 5f electrons plutonium's real moment is about 1 μB at most, and with six it is zero, so a larger spin here doesn't mean a larger real moment.", "Plutonium has no stable isotope, so this crystal is radioactive.", "DFT can miss strong correlation in the 5f bands of plutonium, so the real states at the Fermi level may be quite different.", "r²SCAN can give a metal moments that are too large, or that the real one lacks, and can choose the wrong order."], "values": {"formation_energy_eV_per_atom": -2.183, "energy_above_hull_meV_per_atom": 0, "cohesive_energy_eV_per_atom": 5.28, "band_gap_eV": 0.0, "states_at_fermi_level_per_eV_per_atom": null, "unenhanced_sommerfeld_coefficient_mJ_per_K2_per_mol_of_atoms": null, "density_g_per_cm3": 10.34, "volume_Å3_per_atom": 22.18, "magnetic_order": "antiferromagnetic", "kind_of_order_is_decided_in_this_method": true, "net_moment_μB_per_formula_unit": 0.0, "formation_energy_with_spin_orbit_eV_per_atom": -2.145, "band_gap_with_spin_orbit_eV": 0.0, "states_at_fermi_level_with_spin_orbit_per_eV_per_atom": null, "dimensions_of_bonding": 3, "is_polar": false, "nearest_neighbours_Å": {"Pu–S": 2.81}, "neighbours": {"Pu": "6 S at 2.81 Å [PuS₆ octahedron]", "S": "6 Pu at 2.81 Å"}, "shortest_distances_of_other_pairs_Å": {"Pu–Pu": 3.88}, "lowest_mixture_of_other_formulas": [{"formula": "Pu5S6", "space_group": "C2/m", "share_of_atoms": 0.917, "formation_energy_eV_per_atom": -2.161, "structure_is_from": "Alexandria"}, {"formula": "Pu", "space_group": "C2/m", "share_of_atoms": 0.083, "formation_energy_eV_per_atom": -0.025, "lies_below_the_elements_reference": true, "structure_is_from": "the Materials Project"}], "energy_above_that_mixture_meV_per_atom": -200}, "measured": ["Measured at an unlisted temperature, in space group Fm-3m: a = 5.541 Å (Kruger and Moser, Journal of Physics and Chemistry of Solids 28, 2321, 1967; COD 1522302). The relaxed volume is 4.3% larger. The relaxed crystal is less symmetric than the measured one: its cell's shape differs by strains of up to 4.7%.", "Measurements find no magnetic order (quoted by Suzuki and Oppeneer, arXiv:0909.2163, 2009).", "Measured on PuS (Fm-3m): band gap 0.24 eV.", "Measured on PuS (NaCl type, Fm-3m): density 10.6 g/cm³ (from X-ray cell).", "Measured on PuS (face-centered cubic, Fm-3m): density 10.6 g/cm³.", "Measured on PuS (NaCl type, Fm-3m): density 10.58 g/cm³.", "Measured on PuS (Fm-3m): formation enthalpy -105 kcal/mol (298 K).", "Measured on PuS (Fm-3m): formation enthalpy -105 kcal/mol, or -2.2766 eV/atom (298 K).", "Measured on PuS (Fm-3m): volume 21.27 Å³/atom (diffraction).", "Measured on PuS (Fm-3m): volume 21.21 Å³/atom (diffraction)."], "structure": {"cell": {"a": 3.88, "c": 10.205}, "sites": [["Pu", "3a", 0, 0, 0], ["S", "3b", 0, 0, 0.5]], "relaxed_in": "r²SCAN", "before_relaxation": {"source": "a measured one from the Crystallography Open Database", "space_group": "Fm-3m", "cell": {"a": 5.541}, "sites": [["Pu", "4a", 0, 0, 0], ["S", "4b", 0.5, 0.5, 0.5]]}}, "notes_on_the_results": {"notes": ["The values with spin–orbit coupling rest on a further run, with no atom moved and the spins started along c. All the others leave it out. With Pa to Cm we haven't tested the coupling's effect on the formation energy against measurement, and it can differ much between functionals and between programs. The states vary steeply with energy near the Fermi level, so their average can be far from the density at that level itself.", "The crystal's relaxation began in space group Fm-3m with 2 atoms in the primitive cell, and didn't keep that symmetry.", "Through its 6 S, Pu shares edges with 12 Pu, and corners with 6 Pu (Pu–S–Pu 180°).", "The formation energy is relative to distorted δ-Pu (not its usual form, antiferromagnetic in r²SCAN, unlike the real metal) and orthorhombic S₈.", "No other structure of this formula was found to lie lower.", "No value is given for the states at the Fermi level or the Sommerfeld coefficient, since the states vary too steeply with energy there for an average to describe them."]}, "run_times": {"relaxation_and_ground_state": ["r²SCAN single point, 6 runs (spin-polarised): from 3 s (2 atoms, 6×6×6 k-mesh) to 29 s (8 atoms, 432 k-points, light settings) on 4 vCPUs, summing to 1.7 min.", "r²SCAN relaxation, 3 runs (spin-polarised): from 29 s (2 atoms, 13×13×13 k-mesh, 6 steps) to 70 s (4 atoms, 500 k-points, 6 steps) on 4 vCPUs, summing to 2.2 min.", "r²SCAN relaxation (4 atoms, 2,916 k-points, spin-polarised, 4 steps): 54 s on 16 vCPUs (AMD EPYC).", "r²SCAN single point with band energies (4 atoms, 2,916 k-points, bands at 266 k-points, spin-polarised): 21 s on 16 vCPUs (AMD EPYC).", "r²SCAN single point with density of states (4 atoms, 1,728 k-points, spin-polarised): 21 s on 16 vCPUs (AMD EPYC).", "r²SCAN+SOC single point with density of states (4 atoms, 1,728 k-points): 66 s on 16 vCPUs (AMD EPYC).", "Together these used 59 vCPU-minutes."]}}